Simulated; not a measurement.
{"formula": "Sb2Se3", "space_group": "Pnma", "property": "sound speeds, the Debye temperature, and rough estimates of the thermal conductivity", "method": {"name": "Christoffel's equation for sound, starting from the crystal as relaxed in AM05", "program": "VASP 6.6.1", "run_in": "AM05", "by_quantity": ["Debye temperature, longitudinal speed of sound, transverse speed of sound: AM05, from the elastic constants"], "in_general": "The elastic constants, from strained cells in the ground state's own method, give the speeds and the Debye temperature. Cahill's model gives the conductivity of a glass, and Slack's formula a rough one for the crystal, with no scattering calculated and the anharmonicity guessed from Poisson's ratio. In our test on 51 measured crystals, with r²SCAN's elastic constants, Slack's was typically off by a factor of 2.6, either way. The ground state's own program gives the stresses. Our own scripts fit the elastic constants to them, and apply the published formulas."}, "caution": "Some of these results are doubtful; see the notes after them.", "values": {"longitudinal_sound_speed_of_a_polycrystal_in_km/s": 2.3, "shear_sound_speed_of_a_polycrystal_in_km/s": 1.25, "Debye_mean_of_the_sound_speeds_in_km/s": 1.25, "highest_sound_speed_in_any_direction_in_km/s": 3.57, "lowest_sound_speed_in_any_direction_in_km/s": 0.48, "acoustic_impedance_of_a_polycrystal_in_MRayl": 13.3, "Debye_temperature_from_the_elastic_constants_in_K": 123, "least_lattice_thermal_conductivity_at_300_K_by_Cahill's_model_in_W/(m_K)": 0.29, "lattice_thermal_conductivity_at_300_K_by_Slack's_formula_in_W/(m_K)": 0.3}, "structure": {"cell": {"a": 12.237, "b": 3.976, "c": 11.385}, "sites": [["Sb", "4c", 0.0311, 0.25, 0.1702], ["Sb", "4c", 0.3565, 0.25, 0.9639], ["Se", "4c", 0.0495, 0.25, 0.6322], ["Se", "4c", 0.2091, 0.25, 0.3075], ["Se", "4c", 0.3711, 0.25, 0.55]], "relaxed_in": "AM05", "starting_structure": "a measured one from the Crystallography Open Database"}, "notes_on_the_results": {"notes": ["Sound, from the elastic constants by VASP's AM05: in a polycrystal 2.30 km/s lengthwise and 1.25 in shear, from a bulk modulus of 18.6 GPa, a shear modulus of 9.0 GPa and a density of 5.76 g/cm³. Its acoustic impedance is 13.3 MRayl.", "The three waves' speeds in km/s are 1.59, 1.58 and 0.48 along a; 3.57, 1.88 and 0.48 along b; 2.72, 1.88 and 1.58 along c. Over all directions they range from 0.48 to 3.57.", "Debye temperature: 123 K, from a mean speed of 1.25 km/s, which is over the single crystal's directions and weights the slowest waves most.", "Cahill's model gives 0.29 W/(m K) at 300 K for the conductivity that its lattice would have as a glass, which is roughly the least that it could have.", "Slack's formula gives 0.26 W/(m K) at 300 K, for 20 atoms in the primitive cell and a Grüneisen parameter of 1.73, which is only guessed from Poisson's ratio, 0.29. No scattering of phonons was calculated. That is under the value for a glass, so one of the two estimates has failed here.", "Its strongest bonds join up in one direction at most, so the forces between its chains, molecules, ions or lone atoms set most of its speeds. Vibrations, which are left out, would soften those forces. AM05 has no long-range dispersion forces, so any speed that rests on contacts between neutral layers, chains or molecules is unsure."], "on_the_method": {"caveats": ["Its strongest bonds join up in one direction at most, so the forces between its chains, molecules, ions or lone atoms set most of its speeds. Vibrations, which are left out, would soften those forces. AM05 has no long-range dispersion forces, so any speed that rests on contacts between neutral layers, chains or molecules is unsure."]}}, "run_times": {"this_calculation": ["The learned potential PET-OMat, finite-difference Hessian to precondition DFT's relaxation, 7 runs (20 atoms): 11 to 12 s each on 4 vCPUs (AMD EPYC), summing to 79 s.", "VASP, AM05 relaxation in a fixed cell for the elastic constants, 7 runs (20 atoms, 96 k-points): from 4.2 min (2 steps) to 19 min (5 steps) on 32 vCPUs, summing to 78 min.", "VASP, AM05 single point for the elastic constants (20 atoms, 96 k-points): 2.5 min on 32 vCPUs (Intel Xeon).", "Together these used 43 vCPU-hours."]}}